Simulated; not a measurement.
{"formula": "ZrCoNi2", "space_group": "P4/mmm", "property": "magnetic moments under pressure", "method": {"name": "r²SCAN, from cells of slightly less and more volume with the shape and atoms relaxed, at 0 K", "program": "dft", "known_error": "In our tests of r²SCAN on three strongly magnetic metals, the net moment's fall with pressure was within 12% of the measured one in two of them, but three times too small in YFe₂, and in 29 crystals whose d ln m/d ln V was 1 or more, another meta-GGA found no magnetic order in half, and typically differed by a factor of two in the rest."}, "notes": ["The remaining notes are on the crystal's structure and ground state.", "r²SCAN puts the magnetic metals Cr, Fe and Co too low in energy beside many of their compounds, so one that has been made can seem unstable, most of all where that element is among its competing phases.", "r²SCAN can give a metal moments that are too large, or that the real one lacks, and can choose the wrong order."], "structure": {"cell": {"a": 3.677, "c": 3.787}, "sites": [["Zr", "1a", 0, 0, 0], ["Co", "1c", 0.5, 0.5, 0], ["Ni", "2e", 0, 0.5, 0.5]], "relaxed_in": "r²SCAN", "starting_structure": "a calculated one from the Alexandria database"}, "values": {"log_moment_slope_with_log_volume": 1.97, "hydrostatic_bulk_modulus_GPa": 180}, "ground_state": {"method": "r²SCAN", "program": "dft", "energy_above_hull_meV_per_atom": 103, "magnetic_order": "ferromagnetic"}, "notes_on_the_results": {"notes": ["With 2% less and more volume (steps of 0.02 in ln V), and the shape and atoms relaxed, in the same magnetic order, the pressure changes by +3.77 and −3.44 GPa, which is a bulk modulus of 180 GPa. Each 1% of volume changes a by 0.35% and c by 0.30%.", "The integral of the spin density's size, which is 0.45 μB per atom, changes by −3.83% when squeezed and by +4.03% when stretched, so d ln m/d ln V is 1.97. The net moment changes by −0.008 and +0.008 μB per formula unit."]}, "run_times": {"this_property": ["r²SCAN relaxation in a fixed cell, 5 runs (4 atoms, 3,888 k-points, spin-polarised, 1 step): 13 to 18 s each on 16 vCPUs, summing to 71 s."]}}